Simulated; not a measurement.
{"formula": "Zn2MnPuO6", "space_group": "C2/c", "property": "orbital make-up of the electronic states", "method": {"name": "r²SCAN+U (U = 1.7 eV on Mn and 1 eV on Pu), with Löwdin's projections of the states", "program": "dft", "known_error": "We haven't tested it with a U on an f shell, and without a U another choice of orbitals often changes a share by 10 to 60% of itself, and typically moves a centre by 0.1 eV, or by 0.3 for an early metal's d and 0.7 for a metal's p."}, "notes": ["The DFT code projects the states on free atoms' orbitals, made orthogonal by Löwdin's method, and our own script averages over energy, so counts and shares are approximate.", "A shell's centre is the mean energy of the middle 80% of its filled states, over all its element's atoms, and its marks are the means around their 10% and 90% points. Its count includes its share of the bonds, so a formally empty shell has one too.", "What a shell has below the lowest energy that is counted, as in the 2s bands of N, O and F, is left out, so its count can be short.", "In our tests against measurement (in arXiv:1505.05245 and arXiv:2007.11150), r²SCAN put the d states of Zn and Cd 1.6 to 3.2 eV too high.", "Energies are from the valence-band top, and states are counted down to −12 eV, or −17 for Zn 3d. A shell may have gaps between its marks, so its centre is a mean and needn't be a level. Weight in a distant band can pull a mark far out, and the centre too.", "The U lowers the filled states of the shell that it acts on and raises the empty ones, so these figures depend on its size.", "In reality the 5f states of Pu are much changed by spin–orbit coupling and by correlation, which are left out, so their figures are only a rough guide.", "The shares of the highest filled and the lowest empty state are means over any states that are degenerate with them. Those within 0.3 eV can differ, since a flatter band nearby can outweigh that state.", "The rest of the states lies in shells that aren't named, such as most elements' outer s, or in no orbital, as between the atoms. Most metals' empty p shells aren't projected on, so their neighbours' counts and shares take in part of that weight.", "The d shell of Pu is wide enough to take in part of the neighbours' states, so its weight in the filled states can be too high.", "The remaining notes are on the crystal's structure and ground state.", "In our tests on oxides, the gap in r²SCAN with a U missed measured ones by 0.5 eV on average, and was about as often too wide as too narrow.", "r²SCAN+U can choose the wrong magnetic order, or give one to a crystal that really has none."], "caution": "The crystal's structure or ground state is in some doubt; see the notes after the results.", "values": {"filled_shells": {"Zn 3d": {"electrons_per_atom": 9.9, "centre_eV": -5.07, "lower_mark_eV": -6.0, "upper_mark_eV": -2.6}, "Mn 3d": {"electrons_per_atom": 4.9, "centre_eV": -3.9, "lower_mark_eV": -6.0, "upper_mark_eV": -1.3}, "Pu 6d": {"electrons_per_atom": 1.5, "centre_eV": -4.2, "lower_mark_eV": -6.2, "upper_mark_eV": -1.8}, "Pu 5f": {"electrons_per_atom": 4.7, "centre_eV": -1.97, "lower_mark_eV": -3.9, "upper_mark_eV": -0.7}, "O 2p": {"electrons_per_atom": 5.0, "centre_eV": -3.3, "lower_mark_eV": -5.9, "upper_mark_eV": -1.1}}, "shares_within_0.3_eV_of_the_valence_band_top_percent": {"O 2p": 50, "Mn 3d": 29, "Pu 5f": 13, "Zn 3d": 3, "Pu 6d": 1, "the rest": 4}, "shares_within_0.3_eV_of_the_conduction_band_bottom_percent": {"Pu 5f": 57, "O 2p": 21, "Mn 3d": 17, "the rest": 5}, "shares_of_the_highest_filled_state_percent": {"O 2p": 54, "Mn 3d": 30, "Pu 5f": 8, "Zn 3d": 3, "Pu 6d": 1, "the rest": 4}, "shares_of_the_lowest_empty_state_percent": {"Pu 5f": 40, "Mn 3d": 28, "O 2p": 22, "Pu 6d": 1, "the rest": 10}}, "structure": {"cell": {"a": 10.111, "b": 9.374, "c": 5.379, "beta": 102.96}, "sites": [["Zn", "8f", 0.1959, 0.0928, 0.3263], ["Mn", "4e", 0, 0.4118, 0.25], ["Pu", "4e", 0, 0.7751, 0.25], ["O", "8f", 0.1097, 0.2533, 0.1219], ["O", "8f", 0.1022, 0.4144, 0.5961], ["O", "8f", 0.1368, 0.0809, 0.6409]], "relaxed_in": "r²SCAN+U (U = 1.7 eV on Mn and 1 eV on Pu)", "starting_structure": "a calculated one from the Alexandria database"}, "ground_state": {"method": "r²SCAN+U", "program": "dft", "energy_above_hull_meV_per_atom": 176, "magnetic_order": "antiferromagnetic"}, "notes_on_the_results": {"notes": ["The remaining notes are on the crystal's structure and ground state.", "The ground state's moments on plutonium are the spins alone, without the orbital moments that spin–orbit coupling brings. The real moments on plutonium, and their order, may be quite different, or they may vanish.", "The electrons with a U may settle in several states, and this is the lowest that a search found in this cell."]}, "run_times": {"this_property": ["r²SCAN+U single point with density of states (20 atoms, 80 k-points, 704-point k-mesh for the density of states, spin-polarised): 3.1 min on 16 vCPUs (Intel Xeon)."]}}